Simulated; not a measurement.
{"formula": "C11H16O8", "space_group": "P2_1", "property": "orbital make-up of the electronic states", "method": {"name": "r²SCAN+rVV10, with Löwdin's projections of the states", "program": "our DFT code", "known_error": "In our tests on 61 crystals, our DFT code and VASP agreed within 0.05 eV on a centre and 1 point on a share nine times in ten, but another choice of orbitals often changes a share by 10 to 60% of itself, and typically moves a centre by 0.1 eV, or by 0.3 for an early metal's d and 0.7 for a metal's p."}, "notes": ["Our DFT code projects the states on free atoms' orbitals, made orthogonal by Löwdin's method, and our own script averages over energy, so counts and shares are approximate.", "A shell's centre is the mean energy of the middle 80% of its filled states, over all its element's atoms, and its marks are the means around their 10% and 90% points. Its count includes its share of the bonds, so a formally empty shell has one too.", "Energies are from the valence-band top, and states are counted down to −12 eV. A shell may have gaps between its marks, so its centre is a mean and needn't be a level. Weight in a distant band can pull a mark far out, and the centre too.", "The shares of the highest filled and the lowest empty state are means over any states that are degenerate with them. Those within 0.3 eV can differ, since a flatter band nearby can outweigh that state.", "The rest of the states lies in shells that aren't named, such as most elements' outer s, or in no orbital, as between the atoms.", "The remaining notes are on the crystal's structure and ground state.", "In a crystal of molecules, the gap in r²SCAN+rVV10 was typically 35 to 45% narrower than by G₀W₀ in our tests."], "caution": "Some of these results are doubtful; see the notes after them.", "structure": {"cell": {"a": 5.725, "b": 6.765, "c": 14.89, "beta": 97.76}, "sites": [["C", "2a", 0.0219, 0, 0.4859], ["C", "2a", 0.0584, 0.7345, 0.7853], ["C", "2a", 0.0575, 0.5349, 0.153], ["C", "2a", 0.147, 0.7394, 0.1803], ["C", "2a", 0.1459, 0.0281, 0.5676], ["C", "2a", 0.1744, 0.0475, 0.9102], ["C", "2a", 0.1758, 0.1298, 0.3452], ["C", "2a", 0.186, 0.9708, 0.4177], ["C", "2a", 0.297, 0.8477, 0.9241], ["C", "2a", 0.3075, 0.7346, 0.8368], ["C", "2a", 0.3956, 0.024, 0.5572], ["H", "2a", 0.0283, 0.8044, 0.2245], ["H", "2a", 0.0634, 0.1616, 0.1734], ["H", "2a", 0.0839, 0.0479, 0.6325], ["H", "2a", 0.138, 0.8306, 0.1194], ["H", "2a", 0.1677, 0.4978, 0.5314], ["H", "2a", 0.1683, 0.8236, 0.3872], ["H", "2a", 0.1892, 0.4566, 0.1193], ["H", "2a", 0.197, 0.7568, 0.9666], ["H", "2a", 0.2232, 0.2722, 0.3769], ["H", "2a", 0.2556, 0.2123, 0.0163], ["H", "2a", 0.2934, 0.1482, 0.8803], ["H", "2a", 0.3035, 0.0933, 0.299], ["H", "2a", 0.4018, 0.6657, 0.2781], ["H", "2a", 0.4254, 0.8085, 0.7948], ["H", "2a", 0.4396, 0.4666, 0.8112], ["H", "2a", 0.4731, 0.4439, 0.9731], ["O", "2a", 0.018, 0.4311, 0.2337], ["O", "2a", 0.0562, 0.6358, 0.703], ["O", "2a", 0.1293, 0.1176, 0.9957], ["O", "2a", 0.3869, 0.5403, 0.861], ["O", "2a", 0.3859, 0.7448, 0.2228], ["O", "2a", 0.4176, 0.983, 0.4693], ["O", "2a", 0.4299, 0.5511, 0.3878], ["O", "2a", 0.4695, 0.3787, 0.0317]], "relaxed_in": "r²SCAN+rVV10", "starting_structure": "a measured one from the Crystallography Open Database"}, "values": {"filled_shells": {"C 2p": {"electrons_per_atom": 2.5, "centre_eV": -5.67, "lower_mark_eV": -9.6, "upper_mark_eV": -1.9}, "H 1s": {"electrons_per_atom": 0.6, "centre_eV": -5.73, "lower_mark_eV": -10.1, "upper_mark_eV": -1.6}, "O 2p": {"electrons_per_atom": 4.6, "centre_eV": -4.02, "lower_mark_eV": -8.6, "upper_mark_eV": -1.0}}, "shares_within_0.3_eV_of_the_valence_band_top_percent": {"O 2p": 71, "C 2p": 23, "H 1s": 3, "the rest": 4}, "shares_within_0.3_eV_of_the_conduction_band_bottom_percent": {"C 2p": 75, "O 2p": 17, "H 1s": 3, "the rest": 4}, "shares_of_the_highest_filled_state_percent": {"O 2p": 71, "C 2p": 24, "H 1s": 2, "the rest": 3}, "shares_of_the_lowest_empty_state_percent": {"C 2p": 76, "O 2p": 16, "H 1s": 4, "the rest": 4}}, "ground_state": {"method": "r²SCAN+rVV10", "program": "our DFT code", "energy_above_hull_meV_per_atom": 243, "magnetic_order": "none"}, "notes_on_the_results": {"notes": ["What a shell has below the lowest energy that is counted, as in the 2s bands of N, O and F, is left out, so its count can be short. That limit may run through a band here, so the marks and centres of H 1s may depend on it."]}, "run_times": {"this_property": ["Our DFT code, r²SCAN+rVV10 single point with density of states (70 atoms, 60 k-points, 320-point k-mesh for the density of states): 5.3 min on 16 vCPUs (Intel Xeon)."]}}